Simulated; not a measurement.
{"material": "amorphous SiO₂/largely crystalline HfO₂ with an oxide layer of 75% Ge and 25% Ce", "family": "dipole layers between amorphous silica and largely crystalline hafnia", "design": {"dopant": "Ge", "codopant": "Ce", "share": 25}, "added_cations_1e14_per_cm2": {"Ce": 1.81, "Ge": 5.44}, "method": "Learned potentials made this structure. NEP89 quenched the two films, and PET-MAD relaxed them, and then, with every mass set to 25 u, melted the middle of the stack at 5000 K, held it at 3200 K for 4.5 ps, cooled it to 1400 K in 9 ps and then to 100 K, and relaxed it. r²SCAN at 500 eV (PAW, Γ point, dipole correction) then relaxed it for up to 12 steps, towards 0.12 eV/Å. Atoms tagged 0 stayed where the potentials put them, and those tagged 2 moved as one body. The undoped stacks' and crystalline oxides' values were calculated beforehand in the DFT code, with the same PAW files. A threshold shift is the vacuum step of a blank, which is the same stack with a layer of HfO₂, less this stack's.", "check_against_measurements": "This method missed its check: for six elements, differences between mean shifts were 0.32 V off, where 0.25 was allowed and predicting no change gives 0.44. That supports a large change's direction, and not its size. The other quantities are unchecked. No measured shift was compared for Ce. No measured shift was compared for Ge.", "limits": "There is no silicon channel, gate metal or fixed charge, and the layer was put at the interface by hand. The potentials have no explicit long-range electrostatics. PET-MAD's energies favour large dipoles more than r²SCAN's do, so it probably exaggerates differences between layers. The slab's free faces can set its gap. The melt's height is fixed by an assumed volume for each oxide, which the added thickness mostly repeats.", "note": "This is one small glass. Its step scatters from glass to glass by 0.6 to 1.2 V, depending on the layer, so only the mean of many is a prediction. A state's shares are as the DFT code divides it among the atoms, and another division would give other shares.", "zero_of_the_shifts": "The blank only adds HfO₂ to HfO₂, which should shift nothing, yet its vacuum step lies 0.26 ± 0.05 V from that of the stack with no layer, for an unknown cause. So the zero of these shifts is unsure by about that much, and those from the blank were mostly more negative than the measured ones.", "threshold_shift_of_all_cells_V": {"mean": -0.281, "standard_error": 0.07, "cells": 121, "mean_from_the_stack_with_no_layer": -0.006}, "r2SCAN": {"vacuum_step_hafnia_less_silica_eV": -0.784, "slab_gap_eV": 1.001, "highest_filled_state_shares": {"O": 0.95, "Si": 0.0, "Hf": 0.05, "Ge": 0.0, "Ce": 0.0}, "lowest_empty_state_shares": {"O": 0.03, "Si": 0.0, "Hf": 0.0, "Ge": 0.0, "Ce": 0.97}, "threshold_shift_V": -0.012, "largest_force_left_eV_per_angstrom": 0.091, "dopants": {"Ce": {"effective_coordination_number": 5.41, "oxygen_bond_angstrom": 2.262, "share_of_its_oxygens_on_Si": 0.29, "share_of_its_oxygens_on_Hf": 0.86}, "Ge": {"effective_coordination_number": 4.04, "oxygen_bond_angstrom": 1.763, "share_of_its_oxygens_on_Si": 0.2, "share_of_its_oxygens_on_Hf": 0.65}}, "Si_O_Si_bridges": 44, "oxygens_on_one_Si": 8, "O_O_bonds": 0}, "structure_from_the_learned_potentials": {"cell_angstrom": [10.5, 10.5, 29.0], "elements": "O Si O O Si O O O Si O O O Si Si O O Si O O Si Si Si O O O O O O O Si Si O O Si O Si Si O Si O O O O O O O Si O O Si O Si O Si O Si O O O Si O O O Si O O Si Si O O O O O O Hf O O Hf O Hf O Hf O O Hf O O O O O O Hf O O Hf Hf O O Hf O Hf O O O O O O Hf Hf Hf O Hf O Hf Hf O Hf O O O O Hf O O O Hf Hf O O Hf O O O Hf O O Hf O O O Hf O O O O O O O Ge Ce Ge O O O O O O O O Ge O Ce Ge O Ge O O Ge", "tags": "111010011110011110000000011011011100110100001000111110100110100100001011222122221211212122112121111122112111112221121122112212211222121112221221111111111111111111111111", "positions_angstrom": [[1.331, 7.937, 9.805], [0.29, 8.531, 10.934], [5.928, 6.104, 9.079], [5.727, 4.44, 7.222], [4.227, 8.51, 11.329], [9.86, 3.636, 5.822], [4.069, 10.345, 7.561], [7.494, 7.761, 10.325], [0.557, 0.876, 11.823], [6.821, 3.743, 9.487], [0.219, 10.432, 20.18], [3.89, 1.062, 5.218], [5.192, 7.603, 6.006], [6.248, 2.153, 12.278], [0.789, 5.389, 10.2], [3.136, 5.944, 9.181], [1.576, 6.417, 9.218], [2.062, 2.992, 5.571], [9.553, 6.292, 5.98], [6.739, 4.906, 8.38], [4.602, 10.347, 6.016], [10.162, 10.208, 6.448], [0.714, 2.523, 7.758], [4.682, 3.587, 5.134], [3.867, 2.398, 7.477], [8.125, 8.79, 12.645], [2.045, 1.5, 12.157], [0.279, 1.008, 5.651], [8.691, 2.028, 8.853], [8.423, 8.574, 9.279], [3.622, 2.554, 5.857], [10.394, 7.224, 11.834], [4.682, 1.852, 12.091], [7.081, 7.794, 11.91], [6.201, 0.14, 6.183], [4.479, 6.776, 8.85], [3.079, 6.301, 13.036], [0.319, 1.461, 10.296], [4.22, 1.172, 8.503], [3.339, 1.3, 9.829], [7.399, 4.626, 5.246], [4.439, 8.884, 5.308], [8.222, 4.952, 7.693], [5.248, 6.187, 5.212], [5.847, 1.384, 8.838], [1.017, 6.368, 7.688], [5.783, 4.693, 5.63], [9.318, 7.638, 8.316], [1.709, 5.493, 12.711], [0.396, 5.662, 11.762], [3.654, 9.978, 11.582], [3.426, 1.048, 11.442], [0.841, 9.76, 11.821], [8.778, 4.847, 6.147], [5.636, 8.5, 12.09], [7.301, 9.563, 6.686], [8.658, 9.953, 5.907], [9.855, 1.221, 12.885], [3.156, 7.466, 11.92], [10.303, 7.266, 7.072], [7.163, 1.705, 11.015], [10.142, 0.188, 8.002], [4.367, 7.405, 7.377], [7.17, 2.159, 9.447], [7.586, 9.566, 8.288], [0.325, 8.695, 6.418], [10.347, 1.604, 8.77], [0.586, 2.57, 6.143], [9.798, 4.601, 12.286], [6.732, 8.081, 6.283], [9.524, 9.27, 10.23], [4.461, 8.109, 9.791], [8.848, 9.476, 21.851], [5.348, 6.753, 22.051], [1.849, 8.228, 23.436], [3.794, 8.359, 19.432], [3.59, 1.832, 23.86], [0.095, 0.391, 22.33], [5.341, 4.224, 21.854], [0.095, 5.64, 22.337], [9.08, 9.613, 15.496], [5.35, 8.227, 23.441], [5.928, 7.177, 16.187], [0.269, 1.171, 16.394], [7.096, 0.389, 22.338], [2.552, 4.386, 15.059], [7.094, 1.829, 23.865], [8.082, 2.399, 16.309], [0.098, 9.523, 23.804], [1.846, 6.753, 22.048], [3.442, 5.416, 17.393], [8.602, 4.062, 19.835], [1.845, 1.504, 22.044], [7.114, 0.079, 20.215], [8.842, 2.976, 23.441], [5.223, 9.822, 19.748], [6.063, 3.596, 17.628], [1.156, 9.248, 15.139], [6.999, 5.446, 16.701], [3.821, 5.57, 20.211], [1.843, 2.975, 23.438], [7.101, 9.523, 23.814], [8.006, 10.399, 17.801], [10.238, 3.98, 15.256], [3.598, 7.083, 23.86], [7.142, 5.328, 20.296], [5.955, 8.782, 18.163], [5.444, 4.302, 19.576], [9.871, 2.76, 17.012], [4.546, 7.314, 17.774], [0.095, 1.828, 23.861], [3.596, 5.64, 22.335], [8.847, 6.754, 22.05], [7.08, 1.826, 18.072], [1.947, 9.437, 19.424], [8.845, 1.506, 22.048], [8.919, 9.798, 19.58], [2.978, 7.064, 14.456], [3.6, 9.525, 23.812], [0.099, 7.081, 23.865], [6.887, 2.827, 19.858], [9.886, 6.808, 18.302], [5.353, 9.474, 21.855], [5.346, 1.502, 22.051], [2.347, 0.433, 18.097], [8.849, 8.227, 23.438], [7.095, 5.639, 22.339], [10.304, 5.308, 20.01], [8.427, 7.123, 16.811], [3.595, 0.39, 22.334], [7.086, 4.271, 23.815], [1.852, 9.474, 21.851], [0.94, 4.146, 17.516], [5.342, 2.977, 23.44], [1.307, 7.178, 19.01], [3.606, 3.095, 19.268], [7.276, 8.792, 16.574], [8.837, 4.226, 21.857], [7.1, 7.079, 23.866], [1.843, 4.224, 21.854], [8.124, 10.281, 13.858], [0.088, 4.271, 23.811], [3.591, 4.274, 23.812], [5.352, 4.663, 15.338], [8.803, 7.871, 19.472], [3.619, 2.48, 16.598], [7.587, 4.988, 14.667], [0.77, 6.578, 16.154], [6.054, 5.175, 13.591], [2.013, 5.02, 19.408], [2.001, 7.827, 15.64], [5.845, 5.902, 18.355], [7.08, 1.491, 13.508], [4.411, 5.406, 12.96], [6.637, 9.684, 14.953], [8.745, 4.895, 17.911], [6.525, 3.723, 12.621], [9.125, 2.305, 18.82], [0.08, 9.124, 17.888], [1.123, 4.863, 15.888], [5.202, 0.92, 18.327], [8.784, 3.382, 13.655], [0.081, 9.965, 16.336], [6.963, 6.335, 12.567], [3.909, 4.161, 16.211], [3.015, 8.295, 16.919], [3.501, 0.222, 20.27], [3.569, 1.685, 18.19]]}, "structure_after_r2SCAN": {"cell_angstrom": [10.5, 10.5, 29.0], "elements": "O Si O O Si O O O Si O O O Si Si O O Si O O Si Si Si O O O O O O O Si Si O O Si O Si Si O Si O O O O O O O Si O O Si O Si O Si O Si O O O Si O O O Si O O Si Si O O O O O O Hf O O Hf O Hf O Hf O O Hf O O O O O O Hf O O Hf Hf O O Hf O Hf O O O O O O Hf Hf Hf O Hf O Hf Hf O Hf O O O O Hf O O O Hf Hf O O Hf O O O Hf O O Hf O O O Hf O O O O O O O Ge Ce Ge O O O O O O O O Ge O Ce Ge O Ge O O Ge", "tags": "111010011110011110000000011011011100110100001000111110100110100100001011222122221211212122112121111122112111112221121122112212211222121112221221111111111111111111111111", "positions_angstrom": [[1.397, 7.935, 9.768], [0.38, 8.517, 10.916], [5.939, 6.112, 9.073], [5.727, 4.44, 7.222], [4.322, 8.504, 11.349], [9.86, 3.636, 5.822], [4.069, 10.345, 7.561], [7.541, 7.776, 10.332], [0.716, 0.868, 11.77], [6.824, 3.729, 9.478], [1.005, 10.182, 19.946], [3.89, 1.062, 5.218], [5.192, 7.603, 6.006], [6.423, 2.12, 12.269], [0.911, 5.389, 10.24], [3.163, 5.916, 9.152], [1.614, 6.41, 9.2], [2.062, 2.992, 5.571], [9.553, 6.292, 5.98], [6.739, 4.906, 8.38], [4.602, 10.347, 6.016], [10.162, 10.208, 6.448], [0.714, 2.523, 7.758], [4.682, 3.587, 5.134], [3.867, 2.398, 7.477], [8.218, 8.89, 12.598], [2.175, 1.503, 12.162], [0.279, 1.008, 5.651], [8.713, 2.04, 8.838], [8.458, 8.593, 9.28], [3.622, 2.554, 5.857], [10.558, 7.226, 11.871], [4.832, 1.871, 12.13], [7.203, 7.831, 11.927], [6.201, 0.14, 6.183], [4.479, 6.776, 8.85], [3.381, 6.212, 12.976], [0.387, 1.467, 10.276], [4.22, 1.172, 8.503], [3.413, 1.32, 9.867], [7.399, 4.626, 5.246], [4.439, 8.884, 5.308], [8.222, 4.952, 7.693], [5.248, 6.187, 5.212], [5.859, 1.38, 8.807], [1.017, 6.368, 7.688], [5.783, 4.693, 5.63], [9.318, 7.638, 8.316], [1.923, 5.497, 12.77], [0.593, 5.672, 11.816], [3.818, 9.998, 11.596], [3.576, 1.068, 11.474], [0.979, 9.76, 11.749], [8.778, 4.847, 6.147], [5.718, 8.417, 12.128], [7.301, 9.563, 6.686], [8.658, 9.953, 5.907], [10.039, 1.197, 12.863], [3.255, 7.474, 11.974], [10.303, 7.266, 7.072], [7.237, 1.631, 10.962], [10.142, 0.188, 8.002], [4.367, 7.405, 7.377], [7.182, 2.146, 9.418], [7.586, 9.566, 8.288], [0.325, 8.695, 6.418], [10.347, 1.604, 8.77], [0.586, 2.57, 6.143], [10.032, 4.567, 12.304], [6.732, 8.081, 6.283], [9.595, 9.244, 10.228], [4.49, 8.101, 9.804], [9.628, 9.216, 21.643], [6.129, 6.493, 21.842], [2.63, 7.968, 23.228], [4.533, 8.145, 19.303], [4.371, 1.572, 23.652], [0.876, 0.131, 22.122], [6.122, 3.964, 21.646], [0.876, 5.38, 22.129], [9.625, 9.401, 15.225], [6.131, 7.967, 23.233], [6.56, 7.008, 16.046], [0.974, 0.881, 16.12], [7.877, 0.129, 22.129], [3.089, 4.14, 14.832], [7.875, 1.569, 23.657], [8.82, 2.092, 15.921], [0.879, 9.263, 23.595], [2.627, 6.493, 21.84], [4.052, 5.245, 17.181], [9.353, 3.798, 19.62], [2.626, 1.244, 21.836], [7.885, -0.153, 20.017], [9.623, 2.716, 23.233], [5.99, 9.613, 19.583], [6.915, 3.398, 17.392], [1.762, 8.957, 14.946], [7.69, 5.291, 16.565], [4.563, 5.316, 20.001], [2.623, 2.715, 23.229], [7.882, 9.263, 23.605], [8.747, 10.173, 17.617], [10.786, 3.799, 15.054], [4.378, 6.823, 23.652], [7.91, 5.06, 20.073], [6.695, 8.5, 18.077], [6.191, 4.047, 19.398], [10.603, 2.472, 16.728], [5.221, 7.101, 17.64], [0.875, 1.568, 23.653], [4.377, 5.38, 22.127], [9.628, 6.494, 21.841], [7.805, 1.594, 17.832], [2.738, 9.232, 19.157], [9.626, 1.246, 21.84], [9.687, 9.552, 19.389], [3.587, 6.809, 14.471], [4.381, 9.266, 23.604], [0.88, 6.821, 23.656], [7.632, 2.554, 19.631], [10.578, 6.562, 18.104], [6.134, 9.214, 21.647], [6.127, 1.242, 21.843], [3.094, 0.256, 17.87], [9.63, 7.967, 23.23], [7.876, 5.379, 22.13], [11.058, 5.028, 19.795], [9.085, 6.912, 16.644], [4.376, 0.13, 22.126], [7.866, 4.012, 23.607], [2.633, 9.214, 21.642], [1.645, 3.843, 17.267], [6.123, 2.717, 23.232], [2.024, 6.888, 18.822], [4.389, 2.882, 19.013], [7.931, 8.592, 16.464], [9.617, 3.966, 21.649], [7.88, 6.819, 23.658], [2.623, 3.964, 21.646], [8.411, 10.311, 13.861], [0.868, 4.011, 23.603], [4.372, 4.014, 23.604], [5.836, 4.571, 15.127], [9.522, 7.636, 19.287], [4.384, 2.287, 16.353], [8.079, 4.877, 14.551], [1.361, 6.354, 16.071], [6.327, 5.132, 13.454], [2.732, 4.797, 19.194], [2.607, 7.622, 15.624], [6.484, 5.665, 18.191], [7.256, 1.45, 13.482], [4.709, 5.341, 12.698], [7.073, 9.706, 15.102], [9.461, 4.697, 17.72], [6.82, 3.686, 12.532], [9.837, 2.074, 18.516], [0.728, 8.856, 17.628], [1.676, 4.661, 15.666], [5.954, 0.686, 18.088], [9.074, 3.272, 13.655], [0.635, 9.695, 16.071], [7.251, 6.391, 12.646], [4.43, 3.985, 15.989], [3.588, 8.13, 16.925], [4.259, 0.016, 20.046], [4.336, 1.474, 17.939]]}, "run_times": ["melt and quench of 2 cells with the learned potential PET-MAD, 64 runs (168 atoms): 2,099 to 6,248 s each on 4 vCPUs (AMD EPYC, Intel Xeon).", "r²SCAN relaxation, 127 runs (168 atoms): 336 to 10,335 s each on 16 vCPUs (AMD EPYC, Intel Xeon).", "HSE06 single point, 4 runs (168 atoms): 605 to 1,280 s each on 16 vCPUs (AMD EPYC, Intel Xeon)."]}